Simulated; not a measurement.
{"material": "amorphous Ta₀.₆Zr₀.₄O₂.₃ on GaN", "family": "amorphous insulators on GaN and silicon carbide", "design": {"channel": "GaN", "host": "Ta", "guest": "Zr", "share": 0.4, "nitrogen": 0}, "what": "one periodic stack of amorphous Ta₀.₆Zr₀.₄O₂.₃ and GaN(0001), with two interfaces", "formula": "Ga120Ta18Zr12H18N120O78", "method": "Quenched from the melt with the learned potential PET-MAD, and partly relaxed in r²SCAN with the channel's inner planes held. The barriers use this stack's line-up, HSE06 edges for the channel, and dielectric-dependent PBE0 edges for the vibrating glass. The channel is two mirrored halves, whose backs are capped with hydrogen and face each other across a gap.", "check_against_measurements": {"summary": "Barriers for holes were compared with 18 photoemission values from three groups, mostly of simple oxides on GaN. A change of insulator within one group's values was 0.63 eV off, against 1.03 eV for predicting no change, but among the metal oxides alone it was hardly better than predicting no change. Barriers for electrons failed the same check (1.6 eV off, no better than no change), and oxynitrides, the interface's own dipole and the other properties are unchecked.", "properties": {"barrier for holes": {"bar": "missed, with an error in a change of 0.63 eV, where 0.5 was allowed and predicting no change gives 1.03", "least_change_taken_as_resolved": "0.65 eV"}}, "failed": {"barrier for electrons": "an error in a change of 1.63 eV, against a bar of 0.50 and 1.60 for predicting no change"}}, "known_limit": "Against 12 measured cases on GaN and SiC, ten of this method's conduction edges were within about 0.8 eV, as often high as low. MgO's was about 3 eV too low, and that of an oxide of Al and Ti 1.5 eV too high. So a change in the barrier for electrons between insulators was no better than predicting none.", "caveats": ["By our own rule, a cell is partly crystallised if its cations' strongest Bragg peak is over half a perfect crystal's. Glassy ones have 0.15 to 0.4 of it, and some lie between.", "The hybrid's gaps of these glasses can miss those of real films by about 2 eV either way. Silica's is 9.9 eV against a measured 8.9 (Afanas'ev and Stesmans, 2000), and MgO's barriers on GaN are 2.3 eV for holes and 0.1 for electrons, against a measured 1.2 and 2.8 (Supardan and colleagues, 2019)."], "against_photoemission": "This very pair wasn't compared. In the check's Ta₂O₅ on GaN, the insulator's conduction edge over the channel's valence edge is 0.78 eV above one group's measured value, and the barrier for holes is 0.44 eV above one group's measured value. This design may miss by another amount.", "quench_ps": 13.8, "partly_crystallised": false, "strongest_bragg_peak_of_the_cations": 0.367, "barriers_ev": {"electrons": 1.477, "holes": 0.854}, "r2scan_gap_at_one_k_point_ev": 2.414, "largest_force_left_ev_angstrom": 0.414, "structure_from_learned_potential": {"lattice_angstrom": [[9.567, 5.524, 0.0], [-9.567, 5.524, 0.0], [0.0, 0.0, 46.48]], "sites_fractional": [["Ga", 0.9987, 0.4952, 0.6015], ["Ga", 0.1605, 0.8259, 0.6018], ["Ga", 0.9908, 0.9906, 0.605], ["Ga", 0.1644, 0.3305, 0.5962], ["Ga", 0.3297, 0.6649, 0.6043], ["Ga", 0.3277, 0.1586, 0.6052], ["Ga", 0.4967, 0.4946, 0.6032], ["Ga", 0.6634, 0.8276, 0.6029], ["Ga", 0.4988, 0.9978, 0.6038], ["Ga", 0.6616, 0.3275, 0.6068], ["Ga", 0.8305, 0.6634, 0.604], ["Ga", 0.833, 0.1648, 0.6037], ["N", 0.1637, 0.6622, 0.5885], ["N", 0.3302, 0.9944, 0.59], ["N", 0.1606, 0.1602, 0.5907], ["N", 0.3315, 0.4988, 0.5896], ["N", 0.4974, 0.8305, 0.5904], ["N", 0.495, 0.3245, 0.5907], ["N", 0.662, 0.6598, 0.5892], ["N", 0.8304, 0.9975, 0.59], ["N", 0.6664, 0.1661, 0.5905], ["N", 0.8281, 0.4935, 0.5912], ["N", 0.9955, 0.8295, 0.589], ["N", 0.9982, 0.3294, 0.5878], ["Ga", 0.1667, 0.6665, 0.5473], ["Ga", 0.3333, 0.9993, 0.548], ["Ga", 0.166, 0.1636, 0.5476], ["Ga", 0.335, 0.5019, 0.5471], ["Ga", 0.4999, 0.8334, 0.5482], ["Ga", 0.4999, 0.3316, 0.5485], ["Ga", 0.6665, 0.666, 0.5477], ["Ga", 0.8333, 0.9999, 0.5481], ["Ga", 0.6666, 0.1673, 0.5484], ["Ga", 0.8316, 0.4989, 0.5485], ["Ga", 0.999, 0.8326, 0.5476], ["Ga", 0.9983, 0.3327, 0.5463], ["N", 0.0, 0.5, 0.534], ["N", 0.1667, 0.8333, 0.534], ["N", 0.0, 0.0, 0.534], ["N", 0.1667, 0.3333, 0.534], ["N", 0.3333, 0.6667, 0.534], ["N", 0.3333, 0.1667, 0.534], ["N", 0.5, 0.5, 0.534], ["N", 0.6667, 0.8333, 0.534], ["N", 0.5, 0.0, 0.534], ["N", 0.6667, 0.3333, 0.534], ["N", 0.8333, 0.6667, 0.534], ["N", 0.8333, 0.1667, 0.534], ["Ga", 0.0, 0.5, 0.4919], ["Ga", 0.1667, 0.8333, 0.4919], ["Ga", 0.0, 0.0, 0.4919], ["Ga", 0.1667, 0.3333, 0.4919], ["Ga", 0.3333, 0.6667, 0.4919], ["Ga", 0.3333, 0.1667, 0.4919], ["Ga", 0.5, 0.5, 0.4919], ["Ga", 0.6667, 0.8333, 0.4919], ["Ga", 0.5, 0.0, 0.4919], ["Ga", 0.6667, 0.3333, 0.4919], ["Ga", 0.8333, 0.6667, 0.4919], ["Ga", 0.8333, 0.1667, 0.4919], ["N", 0.1667, 0.6667, 0.4781], ["N", 0.3333, 1.0, 0.4781], ["N", 0.1667, 0.1667, 0.4781], ["N", 0.3333, 0.5, 0.4781], ["N", 0.5, 0.8333, 0.4781], ["N", 0.5, 0.3333, 0.4781], ["N", 0.6667, 0.6667, 0.4781], ["N", 0.8333, 1.0, 0.4781], ["N", 0.6667, 0.1667, 0.4781], ["N", 0.8333, 0.5, 0.4781], ["N", 0.0, 0.8333, 0.4781], ["N", 1.0, 0.3333, 0.4781], ["Ga", 0.1667, 0.6667, 0.436], ["Ga", 0.3333, 1.0, 0.436], ["Ga", 0.1667, 0.1667, 0.436], ["Ga", 0.3333, 0.5, 0.436], ["Ga", 0.5, 0.8333, 0.436], ["Ga", 0.5, 0.3333, 0.436], ["Ga", 0.6667, 0.6667, 0.436], ["Ga", 0.8333, 1.0, 0.436], ["Ga", 0.6667, 0.1667, 0.436], ["Ga", 0.8333, 0.5, 0.436], ["Ga", 0.0, 0.8333, 0.436], ["Ga", 1.0, 0.3333, 0.436], ["N", 0.0, 0.5, 0.4222], ["N", 0.1667, 0.8333, 0.4222], ["N", 0.0, 0.0, 0.4222], ["N", 0.1667, 0.3333, 0.4222], ["N", 0.3333, 0.6667, 0.4222], ["N", 0.3333, 0.1667, 0.4222], ["N", 0.5, 0.5, 0.4222], ["N", 0.6667, 0.8333, 0.4222], ["N", 0.5, 0.0, 0.4222], ["N", 0.6667, 0.3333, 0.4222], ["N", 0.8333, 0.6667, 0.4222], ["N", 0.8333, 0.1667, 0.4222], ["Ga", 0.0, 0.5, 0.3801], ["Ga", 0.1667, 0.8333, 0.3801], ["Ga", 0.0, 0.0, 0.3801], ["Ga", 0.1667, 0.3333, 0.3801], ["Ga", 0.3333, 0.6667, 0.3801], ["Ga", 0.3333, 0.1667, 0.3801], ["Ga", 0.5, 0.5, 0.3801], ["Ga", 0.6667, 0.8333, 0.3801], ["Ga", 0.5, 0.0, 0.3801], ["Ga", 0.6667, 0.3333, 0.3801], ["Ga", 0.8333, 0.6667, 0.3801], ["Ga", 0.8333, 0.1667, 0.3801], ["N", 0.1667, 0.6667, 0.3664], ["N", 0.3333, 1.0, 0.3664], ["N", 0.1667, 0.1667, 0.3664], ["N", 0.3333, 0.5, 0.3664], ["N", 0.5, 0.8333, 0.3664], ["N", 0.5, 0.3333, 0.3664], ["N", 0.6667, 0.6667, 0.3664], ["N", 0.8333, 1.0, 0.3664], ["N", 0.6667, 0.1667, 0.3664], ["N", 0.8333, 0.5, 0.3664], ["N", 0.0, 0.8333, 0.3664], ["N", 1.0, 0.3333, 0.3664], ["H", 0.3333, 1.0, 0.3444], ["H", 0.1667, 0.1667, 0.3444], ["H", 0.3333, 0.5, 0.3444], ["H", 0.5, 0.8333, 0.3444], ["H", 0.6667, 0.6667, 0.3444], ["H", 0.6667, 0.1667, 0.3444], ["H", 0.8333, 0.5, 0.3444], ["H", 0.0, 0.8333, 0.3444], ["H", 1.0, 0.3333, 0.3444], ["Ga", 0.001, 0.5083, 0.0003], ["Ga", 0.1659, 0.8375, 0.0021], ["Ga", 0.9992, 0.004, 0.9995], ["Ga", 0.1671, 0.3441, 0.9983], ["Ga", 0.3349, 0.6717, 0.0007], ["Ga", 0.3353, 0.1764, 0.0008], ["Ga", 0.5053, 0.5104, 0.9991], ["Ga", 0.6692, 0.8404, 0.0019], ["Ga", 0.5043, 0.0054, 0.0024], ["Ga", 0.6712, 0.3412, 0.0], ["Ga", 0.8355, 0.6753, 0.0004], ["Ga", 0.8382, 0.1733, 0.9995], ["N", 0.1701, 0.6729, 0.0142], ["N", 0.3351, 0.0075, 0.0145], ["N", 0.166, 0.1745, 0.0124], ["N", 0.335, 0.5045, 0.0134], ["N", 0.4995, 0.8368, 0.0149], ["N", 0.503, 0.342, 0.0131], ["N", 0.6702, 0.6738, 0.0145], ["N", 0.8356, 0.0059, 0.0144], ["N", 0.6715, 0.1733, 0.0136], ["N", 0.8367, 0.5095, 0.0146], ["N", 0.0015, 0.8406, 0.0144], ["N", 0.0021, 0.3423, 0.0139], ["Ga", 0.1671, 0.667, 0.0561], ["Ga", 0.3336, 0.0011, 0.0562], ["Ga", 0.1662, 0.1678, 0.0551], ["Ga", 0.3334, 0.5, 0.0554], ["Ga", 0.4996, 0.8332, 0.0565], ["Ga", 0.5009, 0.335, 0.0554], ["Ga", 0.6671, 0.6671, 0.056], ["Ga", 0.8339, 0.001, 0.0559], ["Ga", 0.6683, 0.1682, 0.0557], ["Ga", 0.8343, 0.5016, 0.0559], ["Ga", 0.9997, 0.8342, 0.0561], ["Ga", 0.0006, 0.3346, 0.0555], ["N", 0.0, 0.5, 0.0696], ["N", 0.1667, 0.8333, 0.0696], ["N", 0.0, 0.0, 0.0696], ["N", 0.1667, 0.3333, 0.0696], ["N", 0.3333, 0.6667, 0.0696], ["N", 0.3333, 0.1667, 0.0696], ["N", 0.5, 0.5, 0.0696], ["N", 0.6667, 0.8333, 0.0696], ["N", 0.5, 0.0, 0.0696], ["N", 0.6667, 0.3333, 0.0696], ["N", 0.8333, 0.6667, 0.0696], ["N", 0.8333, 0.1667, 0.0696], ["Ga", 0.0, 0.5, 0.1118], ["Ga", 0.1667, 0.8333, 0.1118], ["Ga", 0.0, 0.0, 0.1118], ["Ga", 0.1667, 0.3333, 0.1118], ["Ga", 0.3333, 0.6667, 0.1118], ["Ga", 0.3333, 0.1667, 0.1118], ["Ga", 0.5, 0.5, 0.1118], ["Ga", 0.6667, 0.8333, 0.1118], ["Ga", 0.5, 0.0, 0.1118], ["Ga", 0.6667, 0.3333, 0.1118], ["Ga", 0.8333, 0.6667, 0.1118], ["Ga", 0.8333, 0.1667, 0.1118], ["N", 0.1667, 0.6667, 0.1255], ["N", 0.3333, 1.0, 0.1255], ["N", 0.1667, 0.1667, 0.1255], ["N", 0.3333, 0.5, 0.1255], ["N", 0.5, 0.8333, 0.1255], ["N", 0.5, 0.3333, 0.1255], ["N", 0.6667, 0.6667, 0.1255], ["N", 0.8333, 1.0, 0.1255], ["N", 0.6667, 0.1667, 0.1255], ["N", 0.8333, 0.5, 0.1255], ["N", 0.0, 0.8333, 0.1255], ["N", 1.0, 0.3333, 0.1255], ["Ga", 0.1667, 0.6667, 0.1676], ["Ga", 0.3333, 1.0, 0.1676], ["Ga", 0.1667, 0.1667, 0.1676], ["Ga", 0.3333, 0.5, 0.1676], ["Ga", 0.5, 0.8333, 0.1676], ["Ga", 0.5, 0.3333, 0.1676], ["Ga", 0.6667, 0.6667, 0.1676], ["Ga", 0.8333, 1.0, 0.1676], ["Ga", 0.6667, 0.1667, 0.1676], ["Ga", 0.8333, 0.5, 0.1676], ["Ga", 0.0, 0.8333, 0.1676], ["Ga", 1.0, 0.3333, 0.1676], ["N", 0.0, 0.5, 0.1814], ["N", 0.1667, 0.8333, 0.1814], ["N", 0.0, 0.0, 0.1814], ["N", 0.1667, 0.3333, 0.1814], ["N", 0.3333, 0.6667, 0.1814], ["N", 0.3333, 0.1667, 0.1814], ["N", 0.5, 0.5, 0.1814], ["N", 0.6667, 0.8333, 0.1814], ["N", 0.5, 0.0, 0.1814], ["N", 0.6667, 0.3333, 0.1814], ["N", 0.8333, 0.6667, 0.1814], ["N", 0.8333, 0.1667, 0.1814], ["Ga", 0.0, 0.5, 0.2235], ["Ga", 0.1667, 0.8333, 0.2235], ["Ga", 0.0, 0.0, 0.2235], ["Ga", 0.1667, 0.3333, 0.2235], ["Ga", 0.3333, 0.6667, 0.2235], ["Ga", 0.3333, 0.1667, 0.2235], ["Ga", 0.5, 0.5, 0.2235], ["Ga", 0.6667, 0.8333, 0.2235], ["Ga", 0.5, 0.0, 0.2235], ["Ga", 0.6667, 0.3333, 0.2235], ["Ga", 0.8333, 0.6667, 0.2235], ["Ga", 0.8333, 0.1667, 0.2235], ["N", 0.1667, 0.6667, 0.2373], ["N", 0.3333, 1.0, 0.2373], ["N", 0.1667, 0.1667, 0.2373], ["N", 0.3333, 0.5, 0.2373], ["N", 0.5, 0.8333, 0.2373], ["N", 0.5, 0.3333, 0.2373], ["N", 0.6667, 0.6667, 0.2373], ["N", 0.8333, 1.0, 0.2373], ["N", 0.6667, 0.1667, 0.2373], ["N", 0.8333, 0.5, 0.2373], ["N", 0.0, 0.8333, 0.2373], ["N", 1.0, 0.3333, 0.2373], ["H", 0.3333, 1.0, 0.2592], ["H", 0.1667, 0.1667, 0.2592], ["H", 0.3333, 0.5, 0.2592], ["H", 0.5, 0.8333, 0.2592], ["H", 0.6667, 0.6667, 0.2592], ["H", 0.6667, 0.1667, 0.2592], ["H", 0.8333, 0.5, 0.2592], ["H", 0.0, 0.8333, 0.2592], ["H", 1.0, 0.3333, 0.2592], ["O", 0.4911, 0.0557, 0.8009], ["O", 0.3867, 0.0221, 0.7391], ["O", 0.6434, 0.8455, 0.9631], ["O", 0.6425, 0.3164, 0.6481], ["O", 0.3911, 0.6673, 0.7928], ["O", 0.704, 0.3761, 0.9623], ["O", 0.6325, 0.329, 0.826], ["Zr", 0.2266, 0.0545, 0.8748], ["Ta", 0.8942, 0.0938, 0.8278], ["O", 0.5333, 0.977, 0.7009], ["Zr", 0.6845, 0.5226, 0.8251], ["O", 0.0996, 0.3568, 0.9048], ["Ta", 0.5401, 0.6785, 0.769], ["O", 0.7536, 0.2348, 0.8688], ["O", 0.9854, 0.0573, 0.7981], ["O", 0.8115, 0.9472, 0.8539], ["O", 0.1777, 0.2332, 0.7368], ["O", 0.5493, 0.2946, 0.7542], ["O", 0.5619, 0.5232, 0.8561], ["O", 0.8905, 0.074, 0.7285], ["O", 0.0112, 0.5116, 0.8588], ["Ta", 0.9485, 0.3423, 0.6717], ["O", 0.6183, 0.5994, 0.7929], ["Zr", 0.362, 0.2166, 0.731], ["O", 0.9894, 0.9993, 0.9592], ["O", 0.5531, 0.9444, 0.8624], ["O", 0.7121, 0.8342, 0.7555], ["O", 0.064, 0.0055, 0.9066], ["Ta", 0.5901, 0.1431, 0.6747], ["O", 0.3369, 0.6653, 0.9592], ["Ta", 0.3555, 0.8451, 0.8787], ["O", 0.5186, 0.5611, 0.9613], ["O", 0.2841, 0.1145, 0.6433], ["O", 0.8723, 0.2045, 0.6415], ["O", 0.703, 0.8709, 0.6953], ["O", 0.9555, 0.8905, 0.6961], ["O", 0.6543, 0.4619, 0.9093], ["Ta", 0.9433, 0.3412, 0.8784], ["O", 0.9386, 0.7063, 0.9104], ["Ta", 0.1379, 0.0122, 0.7972], ["Ta", 0.0765, 0.6936, 0.8393], ["O", 0.1338, 0.799, 0.6414], ["O", 0.7526, 0.8201, 0.9134], ["O", 0.3961, 0.042, 0.8585], ["O", 0.3374, 0.1647, 0.9606], ["O", 0.2067, 0.0695, 0.7051], ["O", 0.6792, 0.8168, 0.6415], ["O", 0.2237, 0.7565, 0.7527], ["O", 0.7705, 0.2297, 0.691], ["O", 0.1015, 0.333, 0.6863], ["O", 0.8839, 0.644, 0.835], ["Ta", 0.4979, 0.4441, 0.8921], ["O", 0.9316, 0.4393, 0.9126], ["O", 0.169, 0.0822, 0.8365], ["O", 0.5178, 0.0279, 0.6429], ["Ta", 0.2133, 0.6197, 0.7774], ["O", 0.4375, 0.5441, 0.7433], ["Ta", 0.6886, 0.953, 0.7281], ["Zr", 0.1655, 0.6602, 0.667], ["O", 0.7491, 0.1138, 0.8156], ["O", 0.081, 0.5831, 0.8045], ["O", 0.8506, 0.6979, 0.9606], ["O", 0.2812, 0.735, 0.8465], ["O", 0.8188, 0.6666, 0.643], ["O", 0.2916, 0.6498, 0.704], ["O", 0.0388, 0.9357, 0.7581], ["Zr", 0.1453, 0.9621, 0.6661], ["O", 0.2345, 0.8499, 0.6914], ["O", 0.8625, 0.1304, 0.9038], ["O", 0.2918, 0.1366, 0.7766], ["O", 0.1718, 0.8568, 0.9621], ["O", 0.159, 0.4681, 0.754], ["Zr", 0.0119, 0.1815, 0.9355], ["O", 0.157, 0.3616, 0.9583], ["O", 0.6769, 0.6155, 0.6888], ["O", 0.4859, 0.002, 0.9628], ["Ta", 0.0346, 0.0312, 0.7267], ["O", 0.391, 0.3765, 0.7027], ["Zr", 0.5891, 0.1327, 0.8392], ["O", 0.9763, 0.9529, 0.6443], ["Ta", 0.7872, 0.7875, 0.6679], ["O", 0.1475, 0.8347, 0.8687], ["O", 0.3542, 0.2588, 0.8889], ["Ta", 0.9225, 0.8437, 0.9281], ["O", 0.2404, 0.6886, 0.9047], ["Ta", 0.5361, 0.1259, 0.7643], ["Zr", 0.2486, 0.433, 0.7179], ["O", 0.0015, 0.5123, 0.6914], ["O", 0.4419, 0.5615, 0.9084], ["Ta", 0.5077, 0.7041, 0.9405], ["O", 0.4915, 0.8193, 0.7443], ["O", 0.4958, 0.2192, 0.6948], ["O", 0.0216, 0.4836, 0.6404], ["O", 0.0164, 0.5445, 0.9611], ["Ta", 0.3508, 0.8338, 0.7198], ["Zr", 0.8302, 0.5179, 0.9357], ["Zr", 0.5535, 0.4263, 0.6736], ["O", 0.008, 0.2554, 0.8487], ["Ta", 0.3342, 0.0044, 0.9474], ["O", 0.3296, 0.9801, 0.908], ["Zr", 0.1437, 0.5261, 0.9312], ["Zr", 0.7053, 0.9524, 0.8895], ["O", 0.6818, 0.1078, 0.7497], ["O", 0.5092, 0.8363, 0.9098], ["O", 0.4706, 0.4616, 0.6416], ["O", 0.876, 0.1762, 0.9615], ["O", 0.3092, 0.6626, 0.6428], ["O", 0.1295, 0.8456, 0.8091]]}, "structure_after_r2scan": {"lattice_angstrom": [[9.567, 5.524, 0.0], [-9.567, 5.524, 0.0], [0.0, 0.0, 46.48]], "sites_fractional": [["Ga", 0.0048, 0.4991, 0.6031], ["Ga", 0.1644, 0.8278, 0.6026], ["Ga", 0.996, 0.9931, 0.6049], ["Ga", 0.1674, 0.3326, 0.5968], ["Ga", 0.3357, 0.6686, 0.6036], ["Ga", 0.3331, 0.1619, 0.6044], ["Ga", 0.5026, 0.4984, 0.6028], ["Ga", 0.6676, 0.8315, 0.6039], ["Ga", 0.5027, 0.0016, 0.604], ["Ga", 0.6702, 0.3338, 0.6043], ["Ga", 0.8323, 0.6658, 0.606], ["Ga", 0.8313, 0.1686, 0.6054], ["N", 0.168, 0.6644, 0.5888], ["N", 0.3333, 0.9956, 0.5899], ["N", 0.1644, 0.1628, 0.5904], ["N", 0.3351, 0.5001, 0.5897], ["N", 0.5033, 0.8352, 0.5902], ["N", 0.4998, 0.3282, 0.5901], ["N", 0.6675, 0.6656, 0.5894], ["N", 0.835, 0.0036, 0.5911], ["N", 0.6688, 0.1685, 0.5895], ["N", 0.8375, 0.5011, 0.5909], ["N", 0.9981, 0.83, 0.5898], ["N", 0.9988, 0.3295, 0.5892], ["Ga", 0.1669, 0.6667, 0.5475], ["Ga", 0.3337, 0.9991, 0.5481], ["Ga", 0.1661, 0.164, 0.5476], ["Ga", 0.3354, 0.502, 0.5472], ["Ga", 0.5011, 0.8344, 0.5482], ["Ga", 0.5003, 0.3322, 0.5482], ["Ga", 0.6677, 0.6671, 0.548], ["Ga", 0.8337, 0.001, 0.5487], ["Ga", 0.6669, 0.1671, 0.548], ["Ga", 0.8337, 0.5009, 0.5486], ["Ga", 0.999, 0.8321, 0.5481], ["Ga", 0.9978, 0.3325, 0.5471], ["N", 0.0, 0.5, 0.534], ["N", 0.1667, 0.8333, 0.534], ["N", 0.0, 0.0, 0.534], ["N", 0.1667, 0.3333, 0.534], ["N", 0.3333, 0.6667, 0.534], ["N", 0.3333, 0.1667, 0.534], ["N", 0.5, 0.5, 0.534], ["N", 0.6667, 0.8333, 0.534], ["N", 0.5, 0.0, 0.534], ["N", 0.6667, 0.3333, 0.534], ["N", 0.8333, 0.6667, 0.534], ["N", 0.8333, 0.1667, 0.534], ["Ga", 0.0, 0.5, 0.4919], ["Ga", 0.1667, 0.8333, 0.4919], ["Ga", 0.0, 0.0, 0.4919], ["Ga", 0.1667, 0.3333, 0.4919], ["Ga", 0.3333, 0.6667, 0.4919], ["Ga", 0.3333, 0.1667, 0.4919], ["Ga", 0.5, 0.5, 0.4919], ["Ga", 0.6667, 0.8333, 0.4919], ["Ga", 0.5, 0.0, 0.4919], ["Ga", 0.6667, 0.3333, 0.4919], ["Ga", 0.8333, 0.6667, 0.4919], ["Ga", 0.8333, 0.1667, 0.4919], ["N", 0.1667, 0.6667, 0.4781], ["N", 0.3333, 1.0, 0.4781], ["N", 0.1667, 0.1667, 0.4781], ["N", 0.3333, 0.5, 0.4781], ["N", 0.5, 0.8333, 0.4781], ["N", 0.5, 0.3333, 0.4781], ["N", 0.6667, 0.6667, 0.4781], ["N", 0.8333, 1.0, 0.4781], ["N", 0.6667, 0.1667, 0.4781], ["N", 0.8333, 0.5, 0.4781], ["N", 0.0, 0.8333, 0.4781], ["N", 1.0, 0.3333, 0.4781], ["Ga", 0.1667, 0.6667, 0.436], ["Ga", 0.3333, 1.0, 0.436], ["Ga", 0.1667, 0.1667, 0.436], ["Ga", 0.3333, 0.5, 0.436], ["Ga", 0.5, 0.8333, 0.436], ["Ga", 0.5, 0.3333, 0.436], ["Ga", 0.6667, 0.6667, 0.436], ["Ga", 0.8333, 1.0, 0.436], ["Ga", 0.6667, 0.1667, 0.436], ["Ga", 0.8333, 0.5, 0.436], ["Ga", 0.0, 0.8333, 0.436], ["Ga", 1.0, 0.3333, 0.436], ["N", 0.0, 0.5, 0.4222], ["N", 0.1667, 0.8333, 0.4222], ["N", 0.0, 0.0, 0.4222], ["N", 0.1667, 0.3333, 0.4222], ["N", 0.3333, 0.6667, 0.4222], ["N", 0.3333, 0.1667, 0.4222], ["N", 0.5, 0.5, 0.4222], ["N", 0.6667, 0.8333, 0.4222], ["N", 0.5, 0.0, 0.4222], ["N", 0.6667, 0.3333, 0.4222], ["N", 0.8333, 0.6667, 0.4222], ["N", 0.8333, 0.1667, 0.4222], ["Ga", 0.0, 0.5, 0.3801], ["Ga", 0.1667, 0.8333, 0.3801], ["Ga", 0.0, 0.0, 0.3801], ["Ga", 0.1667, 0.3333, 0.3801], ["Ga", 0.3333, 0.6667, 0.3801], ["Ga", 0.3333, 0.1667, 0.3801], ["Ga", 0.5, 0.5, 0.3801], ["Ga", 0.6667, 0.8333, 0.3801], ["Ga", 0.5, 0.0, 0.3801], ["Ga", 0.6667, 0.3333, 0.3801], ["Ga", 0.8333, 0.6667, 0.3801], ["Ga", 0.8333, 0.1667, 0.3801], ["N", 0.1667, 0.6667, 0.3664], ["N", 0.3333, 1.0, 0.3664], ["N", 0.1667, 0.1667, 0.3664], ["N", 0.3333, 0.5, 0.3664], ["N", 0.5, 0.8333, 0.3664], ["N", 0.5, 0.3333, 0.3664], ["N", 0.6667, 0.6667, 0.3664], ["N", 0.8333, 1.0, 0.3664], ["N", 0.6667, 0.1667, 0.3664], ["N", 0.8333, 0.5, 0.3664], ["N", 0.0, 0.8333, 0.3664], ["N", 1.0, 0.3333, 0.3664], ["H", 0.3333, 1.0, 0.3444], ["H", 0.1667, 0.1667, 0.3444], ["H", 0.3333, 0.5, 0.3444], ["H", 0.5, 0.8333, 0.3444], ["H", 0.6667, 0.6667, 0.3444], ["H", 0.6667, 0.1667, 0.3444], ["H", 0.8333, 0.5, 0.3444], ["H", 0.0, 0.8333, 0.3444], ["H", 1.0, 0.3333, 0.3444], ["Ga", 0.9978, 0.5027, 0.0001], ["Ga", 0.1602, 0.8334, 0.0015], ["Ga", 0.9967, 0.0011, 0.9995], ["Ga", 0.1627, 0.3377, 0.9988], ["Ga", 0.3318, 0.666, 0.9998], ["Ga", 0.3322, 0.171, 0.9998], ["Ga", 0.5, 0.5022, 0.9993], ["Ga", 0.6646, 0.8333, 0.0002], ["Ga", 0.4952, 0.999, 0.0013], ["Ga", 0.6669, 0.3358, 0.0001], ["Ga", 0.8318, 0.6683, 0.0006], ["Ga", 0.8314, 0.1682, 0.9998], ["N", 0.1679, 0.6699, 0.0134], ["N", 0.3284, 0.0018, 0.0144], ["N", 0.1642, 0.1703, 0.0126], ["N", 0.3312, 0.4999, 0.0134], ["N", 0.4967, 0.8324, 0.0138], ["N", 0.4989, 0.3356, 0.0133], ["N", 0.6658, 0.6677, 0.014], ["N", 0.8302, 0.9998, 0.0137], ["N", 0.6635, 0.1657, 0.0134], ["N", 0.8338, 0.5038, 0.0146], ["N", 0.9969, 0.8362, 0.0144], ["N", 0.9971, 0.3363, 0.014], ["Ga", 0.1671, 0.6669, 0.0557], ["Ga", 0.3327, 0.0005, 0.0561], ["Ga", 0.1664, 0.1674, 0.0552], ["Ga", 0.3329, 0.4995, 0.0554], ["Ga", 0.4995, 0.8329, 0.0558], ["Ga", 0.5, 0.3339, 0.0554], ["Ga", 0.6666, 0.6667, 0.0557], ["Ga", 0.8329, 0.9999, 0.0556], ["Ga", 0.6668, 0.1668, 0.0556], ["Ga", 0.8337, 0.5007, 0.056], ["Ga", 0.9992, 0.8338, 0.0561], ["Ga", 0.9998, 0.3338, 0.0556], ["N", 0.0, 0.5, 0.0696], ["N", 0.1667, 0.8333, 0.0696], ["N", 0.0, 0.0, 0.0696], ["N", 0.1667, 0.3333, 0.0696], ["N", 0.3333, 0.6667, 0.0696], ["N", 0.3333, 0.1667, 0.0696], ["N", 0.5, 0.5, 0.0696], ["N", 0.6667, 0.8333, 0.0696], ["N", 0.5, 0.0, 0.0696], ["N", 0.6667, 0.3333, 0.0696], ["N", 0.8333, 0.6667, 0.0696], ["N", 0.8333, 0.1667, 0.0696], ["Ga", 0.0, 0.5, 0.1118], ["Ga", 0.1667, 0.8333, 0.1118], ["Ga", 0.0, 0.0, 0.1118], ["Ga", 0.1667, 0.3333, 0.1118], ["Ga", 0.3333, 0.6667, 0.1118], ["Ga", 0.3333, 0.1667, 0.1118], ["Ga", 0.5, 0.5, 0.1118], ["Ga", 0.6667, 0.8333, 0.1118], ["Ga", 0.5, 0.0, 0.1118], ["Ga", 0.6667, 0.3333, 0.1118], ["Ga", 0.8333, 0.6667, 0.1118], ["Ga", 0.8333, 0.1667, 0.1118], ["N", 0.1667, 0.6667, 0.1255], ["N", 0.3333, 1.0, 0.1255], ["N", 0.1667, 0.1667, 0.1255], ["N", 0.3333, 0.5, 0.1255], ["N", 0.5, 0.8333, 0.1255], ["N", 0.5, 0.3333, 0.1255], ["N", 0.6667, 0.6667, 0.1255], ["N", 0.8333, 1.0, 0.1255], ["N", 0.6667, 0.1667, 0.1255], ["N", 0.8333, 0.5, 0.1255], ["N", 0.0, 0.8333, 0.1255], ["N", 1.0, 0.3333, 0.1255], ["Ga", 0.1667, 0.6667, 0.1676], ["Ga", 0.3333, 1.0, 0.1676], ["Ga", 0.1667, 0.1667, 0.1676], ["Ga", 0.3333, 0.5, 0.1676], ["Ga", 0.5, 0.8333, 0.1676], ["Ga", 0.5, 0.3333, 0.1676], ["Ga", 0.6667, 0.6667, 0.1676], ["Ga", 0.8333, 1.0, 0.1676], ["Ga", 0.6667, 0.1667, 0.1676], ["Ga", 0.8333, 0.5, 0.1676], ["Ga", 0.0, 0.8333, 0.1676], ["Ga", 1.0, 0.3333, 0.1676], ["N", 0.0, 0.5, 0.1814], ["N", 0.1667, 0.8333, 0.1814], ["N", 0.0, 0.0, 0.1814], ["N", 0.1667, 0.3333, 0.1814], ["N", 0.3333, 0.6667, 0.1814], ["N", 0.3333, 0.1667, 0.1814], ["N", 0.5, 0.5, 0.1814], ["N", 0.6667, 0.8333, 0.1814], ["N", 0.5, 0.0, 0.1814], ["N", 0.6667, 0.3333, 0.1814], ["N", 0.8333, 0.6667, 0.1814], ["N", 0.8333, 0.1667, 0.1814], ["Ga", 0.0, 0.5, 0.2235], ["Ga", 0.1667, 0.8333, 0.2235], ["Ga", 0.0, 0.0, 0.2235], ["Ga", 0.1667, 0.3333, 0.2235], ["Ga", 0.3333, 0.6667, 0.2235], ["Ga", 0.3333, 0.1667, 0.2235], ["Ga", 0.5, 0.5, 0.2235], ["Ga", 0.6667, 0.8333, 0.2235], ["Ga", 0.5, 0.0, 0.2235], ["Ga", 0.6667, 0.3333, 0.2235], ["Ga", 0.8333, 0.6667, 0.2235], ["Ga", 0.8333, 0.1667, 0.2235], ["N", 0.1667, 0.6667, 0.2373], ["N", 0.3333, 1.0, 0.2373], ["N", 0.1667, 0.1667, 0.2373], ["N", 0.3333, 0.5, 0.2373], ["N", 0.5, 0.8333, 0.2373], ["N", 0.5, 0.3333, 0.2373], ["N", 0.6667, 0.6667, 0.2373], ["N", 0.8333, 1.0, 0.2373], ["N", 0.6667, 0.1667, 0.2373], ["N", 0.8333, 0.5, 0.2373], ["N", 0.0, 0.8333, 0.2373], ["N", 1.0, 0.3333, 0.2373], ["H", 0.3333, 1.0, 0.2592], ["H", 0.1667, 0.1667, 0.2592], ["H", 0.3333, 0.5, 0.2592], ["H", 0.5, 0.8333, 0.2592], ["H", 0.6667, 0.6667, 0.2592], ["H", 0.6667, 0.1667, 0.2592], ["H", 0.8333, 0.5, 0.2592], ["H", 0.0, 0.8333, 0.2592], ["H", 1.0, 0.3333, 0.2592], ["O", 0.5103, 0.0088, 0.7982], ["O", 0.4232, 0.055, 0.7382], ["O", 0.6322, 0.8123, 0.961], ["O", 0.6859, 0.3457, 0.6443], ["O", 0.4506, 0.7016, 0.7905], ["O", 0.6977, 0.3611, 0.9623], ["O", 0.6437, 0.2814, 0.8072], ["Zr", 0.2453, 0.0295, 0.8732], ["Ta", 0.9314, 0.0753, 0.8293], ["O", 0.5737, 0.0196, 0.699], ["Zr", 0.6987, 0.4881, 0.8139], ["O", 0.094, 0.3358, 0.9058], ["Ta", 0.5996, 0.719, 0.7666], ["O", 0.7595, 0.243, 0.8628], ["O", 0.0206, 0.0651, 0.7961], ["O", 0.8421, 0.9223, 0.8544], ["O", 0.2465, 0.2714, 0.7347], ["O", 0.5523, 0.3201, 0.7555], ["O", 0.5829, 0.4714, 0.848], ["O", 0.944, 0.1183, 0.7311], ["O", 0.0283, 0.4986, 0.8585], ["Ta", 0.9824, 0.3656, 0.6752], ["O", 0.668, 0.6212, 0.7887], ["Zr", 0.4283, 0.2555, 0.7213], ["O", 0.9919, 0.0005, 0.9594], ["O", 0.5726, 0.9221, 0.8609], ["O", 0.7602, 0.8923, 0.7563], ["O", 0.1186, 0.984, 0.9109], ["Ta", 0.6534, 0.1749, 0.6695], ["O", 0.33, 0.6418, 0.9584], ["Ta", 0.3745, 0.8237, 0.8785], ["O", 0.5038, 0.5281, 0.9603], ["O", 0.2907, 0.121, 0.642], ["O", 0.8331, 0.2102, 0.6449], ["O", 0.7583, 0.9376, 0.6948], ["O", 0.9944, 0.9314, 0.6969], ["O", 0.6681, 0.4376, 0.9055], ["Ta", 0.9416, 0.3243, 0.8767], ["O", 0.9553, 0.6862, 0.9118], ["Ta", 0.1649, 0.0055, 0.7981], ["Ta", 0.0902, 0.6718, 0.8369], ["O", 0.1459, 0.8023, 0.6422], ["O", 0.8043, 0.8303, 0.9138], ["O", 0.411, 0.0163, 0.8558], ["O", 0.335, 0.1579, 0.9595], ["O", 0.2484, 0.0992, 0.7017], ["O", 0.6929, 0.834, 0.6425], ["O", 0.2745, 0.7851, 0.7527], ["O", 0.8171, 0.2411, 0.6965], ["O", 0.1424, 0.3633, 0.6863], ["O", 0.8901, 0.5944, 0.8274], ["Ta", 0.5188, 0.4221, 0.8862], ["O", 0.926, 0.4158, 0.912], ["O", 0.1541, 0.0558, 0.8389], ["O", 0.5338, 0.0458, 0.6425], ["Ta", 0.2689, 0.6473, 0.7763], ["O", 0.4991, 0.5935, 0.7391], ["Ta", 0.7384, 0.0185, 0.7293], ["Zr", 0.2015, 0.6798, 0.6683], ["O", 0.7755, 0.0791, 0.818], ["O", 0.1271, 0.5873, 0.8028], ["O", 0.8512, 0.6809, 0.9609], ["O", 0.2972, 0.7171, 0.8461], ["O", 0.8076, 0.6579, 0.6452], ["O", 0.3298, 0.6787, 0.7027], ["O", 0.1071, 0.9762, 0.7562], ["Zr", 0.1651, 0.9717, 0.6668], ["O", 0.269, 0.8714, 0.6904], ["O", 0.853, 0.1127, 0.9012], ["O", 0.3479, 0.1207, 0.7899], ["O", 0.1472, 0.8509, 0.9605], ["O", 0.2211, 0.501, 0.752], ["Zr", 0.9901, 0.1669, 0.9367], ["O", 0.1408, 0.3443, 0.9591], ["O", 0.7137, 0.6655, 0.6924], ["O", 0.4488, 0.9742, 0.9625], ["Ta", 0.0911, 0.078, 0.727], ["O", 0.4512, 0.4218, 0.6978], ["Zr", 0.6043, 0.0927, 0.8352], ["O", 0.9865, 0.9557, 0.6441], ["Ta", 0.8102, 0.8295, 0.6706], ["O", 0.1535, 0.8102, 0.8667], ["O", 0.3751, 0.2377, 0.8863], ["Ta", 0.9584, 0.8313, 0.9308], ["O", 0.2528, 0.6656, 0.9042], ["Ta", 0.5477, 0.1543, 0.7719], ["Zr", 0.3149, 0.4794, 0.7152], ["O", 0.0254, 0.5314, 0.6926], ["O", 0.4778, 0.5485, 0.9043], ["Ta", 0.4958, 0.6696, 0.9391], ["O", 0.5412, 0.8562, 0.7395], ["O", 0.574, 0.2734, 0.6907], ["O", 0.0509, 0.4862, 0.6409], ["O", 0.0121, 0.5298, 0.9607], ["Ta", 0.399, 0.8807, 0.7197], ["Zr", 0.8277, 0.4984, 0.9355], ["Zr", 0.6281, 0.4831, 0.669], ["O", 0.0197, 0.2413, 0.8505], ["Ta", 0.3133, 0.9935, 0.9439], ["O", 0.3511, 0.9588, 0.9064], ["Zr", 0.136, 0.5061, 0.9306], ["Zr", 0.7243, 0.9217, 0.8877], ["O", 0.6949, 0.142, 0.7527], ["O", 0.5219, 0.806, 0.9069], ["O", 0.5025, 0.4816, 0.6413], ["O", 0.8516, 0.164, 0.961], ["O", 0.3359, 0.6811, 0.6421], ["O", 0.1319, 0.8295, 0.8088]]}, "definitions": "The barrier for holes is the channel's valence edge less the insulator's, and that for electrons is the insulator's conduction edge less the channel's. By our own rule, the glass's valence edge passes over one filled level for every 20 anions, which in oxides usually puts it 0.2 to 0.7 eV under the highest, and with nitrogen can put it further. Its conduction edge passes over up to as many empty levels that are spread over fewer than ten atoms.", "run_times": ["r²SCAN and HSE06 on the channel's crystal (4 atoms): 11 s on 16 vCPUs (Intel Xeon).", "melt, quench and vibrations of the glass with PET-MAD, 6 runs (99 atoms): 1,758 to 2,033 s each on 4 vCPUs (AMD EPYC).", "r²SCAN relaxation of the glass in the DFT code, 6 runs (99 atoms): 160 to 727 s each on 16 vCPUs (AMD EPYC, Intel Xeon).", "levels of the glass in the DFT code, once with HSE06 and twice with dielectric-dependent PBE0, 6 runs (99 atoms): 276 to 419 s each on 16 vCPUs (AMD EPYC, Intel Xeon).", "melt and quench of the insulator on the channel with PET-MAD, 10 runs (276 atoms): 641 to 2,430 s each on 16 vCPUs (AMD EPYC, Intel Xeon).", "r²SCAN relaxation of the stack in the DFT code, 10 runs (366 atoms): 401 to 591 s each on 16 vCPUs (AMD EPYC, Intel Xeon)."]}